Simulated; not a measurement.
{"formula": "MgB4", "space_group": "Pnma", "property": "point defect", "of": {"defect": "interstitial H"}, "method": {"name": "r²SCAN supercell at one k-point, searched from several starting structures in PBEsol, corrected for its size, and set against HSE06's band edges", "program": "VASP 6.6.1, with our DFT code for the band edges and the permittivity, and pydefect 0.10.1 for the correction", "known_error": "Hydrogen's levels were 0.07 eV from measured ones on average in eight semiconductors; formation energies were 0.5 eV off for Schottky and Frenkel pairs, nearly all in halides, and a like calculation of neutral oxygen vacancies was 0.8 eV off."}, "notes": ["Charges from +1 to −1 were calculated, in a supercell of 120 atoms whose images lie 10.2 Å apart. There, at one k-point, VASP relaxed 13 defect structures with PBEsol, and then, with r²SCAN, the best at each charge that the defect held. A relaxation stops, often at its first step in the second functional, once it is predicted to gain under 4 meV more in the first or 8 meV in the second, and that gain is counted. One that runs out of steps may have up to 50 meV left. The size correction (after Kumagai and Oba) uses a static permittivity of 11 to 37 by axis.", "H₂ is taken as no richer than at 1000 K and 1 bar, and all else is at 0 K.", "Only a few of its possible places were calculated, so a lower one may have been missed. Only the nearest neighbours are listed, so longer bonds may be left out."], "caution": "Some of these results are doubtful; see the notes after them.", "structure": {"cell": {"a": 5.483, "b": 4.38, "c": 7.398}, "sites": [["Mg", "4c", 0.043, 0.25, 0.1386], ["B", "4c", 0.0521, 0.25, 0.6478], ["B", "4c", 0.2214, 0.25, 0.8477], ["B", "8d", 0.1328, 0.0581, 0.4372]], "relaxed_in": "r²SCAN", "starting_structure": "a measured one from the Crystallography Open Database"}, "values": {"host_band_gap_eV": 0.67, "stable_charges": [1, -1], "further_charges_may_be_stable": true, "transition_levels": [{"charges": "+1/-1", "above_valence_band_eV": 0.34, "below_conduction_band_eV": 0.33}], "formation_energy_with_fermi_level_at_valence_band_top_eV": {"+1": 1.91, "-1": 2.58}, "formation_energy_with_fermi_level_in_mid_gap_eV": 2.25, "growth_for_these_energies": {"favours_the_defect": "most", "chemical_potentials_from_elements_at_0_K_eV": {"H": -0.71}, "in_equilibrium_with": ["H₂ gas at 1000 K and 1 bar"]}}, "ground_state": {"method": "r²SCAN", "program": "our DFT code", "energy_above_hull_meV_per_atom": 0, "magnetic_order": "none"}, "notes_on_the_results": {"notes": ["Aligned by the mean electrostatic potential, HSE06's valence-band top lies 0.21 eV below r²SCAN's, and its conduction-band bottom 0.01 eV above r²SCAN's, whose gap is 0.45 eV with the supercell's settings. Unless it is said below, a deep level stays put while those edges move, so its depth changes by that edge's shift.", "The level (+1/−1) is where those two charges cross, but the charge 0 may be stable between them, since its electron might trap itself in so polar a crystal, and no distortion that would trap it was calculated. The charge of −1 may not be stable at all, since the state at a charge of 0 may lie lower.", "At a charge of +1, it has 2 B at 1.32 to 1.38 Å. At a charge of −1, it has 1 B at 1.25 Å.", "These further numbers aren't settled. A state at a charge of 0 isn't counted, since a carrier might trap itself more deeply. If it is counted, then by r²SCAN's own states, at +1, 0 and −1, the metastable (+1/0) lies 0.12 eV below the conduction-band bottom.", "The remaining notes are on the crystal's structure and ground state.", "In r²SCAN, a gap as narrow as this crystal's is often half the real one, or less."]}, "run_times": {"this_property": ["Our DFT code, r²SCAN single point (20 atoms, 48 k-points): 4 s on 4 vCPUs (AMD EPYC).", "Our DFT code, HSE06 single point with band energies (20 atoms, 108 k-points, bands at 3 k-points): 43 s on 16 vCPUs (AMD EPYC).", "Our DFT code, r²SCAN single point with band energies (20 atoms, 96 k-points, bands at 4 k-points): 9 s on 4 vCPUs (Intel Xeon).", "Our DFT code, r²SCAN DFPT Γ-point phonons, permittivity and Born charges with their ground state (20 atoms, 120 k-points, 1,568-point k-mesh for the field's response in a reduced basis): 3.5 min on 16 vCPUs (AMD EPYC).", "pydefect, finite-size charge corrections, 13 runs: 2 s each on 4 vCPUs (AMD EPYC), summing to 26 s.", "Its runs, timed or not, include those on the perfect crystal, and any on an element, but not those behind its hull of competing phases."]}}